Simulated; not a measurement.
{"formula": "KCo2SbCl8", "space_group": "R-3", "property": "electric field gradients and quadrupole couplings", "method": {"name": "r²SCAN+U+rVV10 (U = 2.3 eV on Co)", "program": "dft", "known_error": "In our tests on 74 crystals, none a known magnet or with a U, 83 quadrupole couplings lay typically 10% from the measured ones, but small ones can be far off, and in four salts with nearly degenerate d orbitals Fe's Mössbauer splittings were mostly 1.6 to 3 times too large."}, "notes": ["The gradients are for atoms at rest. Vzz is the tensor's principal value of largest size. A coupling is the size of eQVzz/h, for the isotope's tabulated quadrupole moment Q (Stone, IAEA, INDC(NDS)-0833, 2021). A site's number counts its element's sites in the structure's order.", "Spin–orbit coupling is left out, which can move the gradients at and beside Sb. In our tests it moved some heavy elements' by next to nothing, and Bi's in Bi₂Se₃ by over half.", "The gradients are those of the magnetic state, whose order, uneven filling of the orbitals or slight distortion can give a site a gradient or an asymmetry that the structure's symmetry forbids. Where it makes a site's atoms differ, the largest is given. An NQR line leaves out the hyperfine field of that order, which would split it.", "The remaining notes are on the crystal's structure and ground state.", "In our tests on five chlorides and bromides, the gap in r²SCAN with a U was up to 1.5 eV too narrow.", "r²SCAN+U+rVV10 can choose the wrong magnetic order, or give one to a crystal that really has none."], "caution": "The crystal's structure or ground state is in some doubt; see the notes after the results.", "structure": {"cell": {"a": 6.327, "c": 26.987}, "sites": [["K", "3a", 0, 0, 0], ["Co", "6c", 0, 0, 0.2513], ["Sb", "3b", 0, 0, 0.5], ["Cl", "6c", 0, 0, 0.3327], ["Cl", "18f", 0.0003, 0.3142, 0.8903]], "relaxed_in": "r²SCAN+U+rVV10 (U = 2.3 eV on Co)", "starting_structure": "a calculated one from the Alexandria database"}, "values": {"sites": {"K": {"Vzz_1e21_V_per_m2": 0.59, "asymmetry": 0.0, "isotope": "39K", "quadrupole_coupling_size_MHz": 0.863, "highest_NQR_line_MHz": 0.431}, "Co": {"Vzz_1e21_V_per_m2": 0.85, "asymmetry": 0.0, "isotope": "59Co", "quadrupole_coupling_size_MHz": 8.61, "highest_NQR_line_MHz": 1.85}, "Sb": {"Vzz_1e21_V_per_m2": -0.59, "asymmetry": 0.0, "isotope": "121Sb", "quadrupole_coupling_size_MHz": 7.75, "highest_NQR_line_MHz": 2.32}, "Cl1": {"Vzz_1e21_V_per_m2": 9.95, "asymmetry": 0.0, "Vzz_axis": "along c (towards a neighbouring Co)", "isotope": "35Cl", "quadrupole_coupling_size_MHz": 19.7, "highest_NQR_line_MHz": 9.83}, "Cl2": {"Vzz_1e21_V_per_m2": 12.0, "asymmetry": 0.79, "Vzz_axis": "at 38° to its shortest bond (to Co)", "isotope": "35Cl", "quadrupole_coupling_size_MHz": 23.8, "highest_NQR_line_MHz": 13.0}}}, "ground_state": {"method": "r²SCAN+U+rVV10", "program": "dft", "energy_above_hull_meV_per_atom": 91, "magnetic_order": "antiferromagnetic"}, "notes_on_the_results": {"notes": ["By Löwdin's projections, Cl1's p orbital along the axis of Vzz holds 1.77 electrons, and the two across it 1.94 each on average; Cl2's p orbital along the axis of Vzz holds 1.70 electrons, and the two across it 1.91 each on average. These counts move charge from anions to cations, so they compare only between sites with like neighbours, and to about 0.03 electron. In our tests such counts followed large changes of a gradient, but not always those of about 10%.", "The remaining notes are on the crystal's structure and ground state.", "The electrons with a U may settle in several states, and this is the lowest that a search found in this cell."]}, "run_times": {"this_property": ["r²SCAN+U+rVV10 single point with electric field gradients (12 atoms, 196 k-points, spin-polarised): 41 s on 16 vCPUs (Intel Xeon).", "r²SCAN+U+rVV10 single point (12 atoms, 196 k-points, spin-polarised): 61 s on 16 vCPUs (Intel Xeon).", "Together these used 27 vCPU-minutes."]}}